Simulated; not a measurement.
{"formula": "YMnAlS4", "space_group": "Imma", "property": "orbital make-up of the electronic states", "method": {"name": "r²SCAN, with Löwdin's projections of the states", "program": "our DFT code", "known_error": "In our tests on 61 crystals, our DFT code and VASP agreed within 0.05 eV on a centre and 1 point on a share nine times in ten, but another choice of orbitals often changes a share by 10 to 60% of itself, and typically moves a centre by 0.1 eV, or by 0.3 for an early metal's d and 0.7 for a metal's p."}, "notes": ["Our DFT code projects the states on free atoms' orbitals, made orthogonal by Löwdin's method, and our own script averages over energy, so counts and shares are approximate.", "A shell's centre is the mean energy of the middle 80% of its filled states, over all its element's atoms, and its marks are the means around their 10% and 90% points. Its count includes its share of the bonds, so a formally empty shell has one too.", "Energies are from the valence-band top, and states are counted down to −12 eV, or −17 for Y 4d, Al 3p and S 3p. A shell may have gaps between its marks, so its centre is a mean and needn't be a level. Weight in a distant band can pull a mark far out, and the centre too.", "The shares of the highest filled and the lowest empty state are means over any states that are degenerate with them. Those within 0.3 eV can differ, since a flatter band nearby can outweigh that state.", "The rest of the states lies in shells that aren't named, such as most elements' outer s, or in no orbital, as between the atoms. Most metals' empty p shells aren't projected on, so their neighbours' counts and shares take in part of that weight.", "The d shell of Y is wide enough to take in part of the neighbours' states, so its weight in the filled states can be too high.", "The remaining notes are on the crystal's structure and ground state.", "r²SCAN can choose the wrong magnetic order, or give one to a crystal that really has none."], "caution": "The crystal's structure or ground state is in some doubt; see the notes after the results.", "structure": {"cell": {"a": 7.486, "b": 7.561, "c": 10.574}, "sites": [["Y", "4a", 0, 0, 0], ["Mn", "4c", 0.25, 0.25, 0.25], ["Al", "4e", 0, 0.25, 0.6299], ["S", "8h", 0, 0.0072, 0.256], ["S", "8i", 0.2425, 0.25, 0.4971]], "relaxed_in": "r²SCAN", "starting_structure": "a calculated one from the Alexandria database"}, "values": {"filled_shells": {"Y 4d": {"electrons_per_atom": 1.8, "centre_eV": null, "lower_mark_eV": null, "upper_mark_eV": -1.8}, "Mn 3d": {"electrons_per_atom": 5.3, "centre_eV": -2.82, "lower_mark_eV": -4.2, "upper_mark_eV": -0.9}, "Al 3p": {"electrons_per_atom": 1.5, "centre_eV": null, "lower_mark_eV": null, "upper_mark_eV": -2.6}, "S 3p": {"electrons_per_atom": 4.9, "centre_eV": -2.91, "lower_mark_eV": -5.0, "upper_mark_eV": -1.1}}, "shares_within_0.3_eV_of_the_valence_band_top_percent": {"S 3p": 63, "Mn 3d": 29, "Y 4d": 2, "Al 3p": 1, "the rest": 4}, "shares_within_0.3_eV_of_the_conduction_band_bottom_percent": {"Y 4d": 50, "Mn 3d": 17, "S 3p": 3, "Al 3p": 1, "the rest": 28}, "shares_of_the_highest_filled_state_percent": {"S 3p": 67, "Mn 3d": 29, "Y 4d": 1, "the rest": 3}, "shares_of_the_lowest_empty_state_percent": {"Y 4d": 50, "Mn 3d": 16, "S 3p": 1, "the rest": 32}}, "ground_state": {"method": "r²SCAN", "program": "our DFT code", "energy_above_hull_meV_per_atom": 75, "magnetic_order": "antiferromagnetic"}, "notes_on_the_results": {"notes": ["Part of Y 4d lies far down, among the s bands, which pull its lower mark down to −12.7 eV, and can pull its centre too, which comes out at −4.31 eV, so neither is given as a value.", "Part of Al 3p lies far down, among the s bands, which pull its lower mark down to −12.9 eV, and can pull its centre too, which comes out at −7.13 eV, so neither is given as a value.", "The remaining notes are on the crystal's structure and ground state.", "Without a U, the gap in r²SCAN of a compound with moments on an open d shell can be several times too narrow."]}, "run_times": {"this_property": ["Our DFT code, r²SCAN single point with density of states (28 atoms, 48 k-points, 384-point k-mesh for the density of states, spin-polarised): 3.0 min on 16 vCPUs (AMD EPYC)."]}}